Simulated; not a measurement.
{"film": "amorphous InGaZnO₄", "defect": "one N in place of an O", "series": "N atoms in place of O in amorphous InGaZnO₄, from site to site", "method": "Plane-wave PAW DFT in our DFT code, at the one k-point (¼, ¼, ¼) and at the film's own fixed lattice. r²SCAN found the structures, with the middle of a smooth cutoff at 330 eV in the searches and then at 540 eV. HSE06, DD-PBE0 and HISS are single points at those structures, at 510 eV. DD-PBE0 has 1/ε∞ = 0.276 of exact exchange, by the film's calculated ε∞, and HISS is a double range-separated hybrid. An even number of electrons was relaxed without spin, and then tested for a lower magnetic state in r²SCAN, but not in the hybrids. \"HSE06, relaxed\" is no single point, but has each structure converged again in HSE06. At each charge DFT relaxed starting structures about the site. Where a first round of those gave a form of the wanted sort, with an even number of electrons, a learned potential proposed more. The lowest form of that sort was taken, which needn't be the lowest in the cell. Where hops were searched, it then settled, step by step, into any lower minimum that it reaches with its charge kept, either over less than 0.2 eV or, if that minimum is no hop away, by a way no higher than its lowest hop. The film wasn't annealed about it. At −1 it's the ion N³⁻ at the chosen O's site, or within 2.5 Å of it. At 0 that N has one hole, and at +1 it's bonded to a neighbouring O, wherever the two then lie. A lone N with two holes, or one that is bonded to several O, wasn't searched. A single hole counts as trapped if two atoms have at least 0.45 of its spin in r²SCAN, by Hirshfeld's moments. r²SCAN tends to spread a hole, and to distort the film too little about it. It may find none where a hybrid would, and the hybrids' single points may bind one too weakly. That, or a missed form, would make the correlation energy U too low. A formation energy has the Fermi level at the same method's conduction edge, counts N from ½N₂ and O from ½O₂ at rest, and has Kumagai and Oba's correction for a charge's images. A level (q/q′) is the Fermi level at which those charges' lowest forms tie. Unless they say otherwise, levels are counted from the same method's conduction edge in the perfect cell, with its atoms at rest, so a positive one is in the band. The valence edge is that cell's highest filled level, and a level under it means that the holes would rather be in the band. Two charges' forms may lie at different places, and what is calculated from both then includes the energy of that move. The edges are from a 2×2×2 mesh through Γ. Electrons that spread over more than a quarter of the atoms are the band's, and give no value. Atoms' charges and spins, lengths and harmonic wavenumbers are r²SCAN's, the last with all but the defect's own atoms held. A free energy adds the ideal gases, those atoms' modes and an O₂'s spin states, less the chosen O's three modes for each O of the film that those atoms include or replace, and no other change in the film's vibrations or edges. To see whether the glass itself had relaxed, each of r²SCAN's forms was undone and relaxed, which can miss a gain. A form one hop away wasn't, and may include one. It's the end of a hop that was recorded, and others may end lower. In, Ga and Zn count as bonded to O, F or N within 2.65, 2.35 and 2.5 Å, and to Cl within 0.35 more. Two anions are bonded within 2.1 Å, or 2.3 with Cl. A metal's count of O leaves out an added O₂. Its bond to O is broken or made if it passes that length by 0.15 Å on both sides. Coordinates are in Å from the middle of the defect's anions, or from the O that has most of a lone hole, as are a form's distances to the chosen site and to other forms. The film's change leaves out any atom that is added or taken out, with its bonds.", "film's_making": "The film is modelled by 8 cubic, periodic and stoichiometric cells of 168 atoms, with no surface and no hydrogen of their own. A learned potential cooled each from a melt, at 10 K/ps from 1,900 to 700 K, at no pressure. r²SCAN relaxed the cells to zero pressure, though a cube keeps a shear stress of about 1 GPa, and aged them: it put a vacancy (neutral, and +2) or a proton at each O, or a hydride beside each metal atom, relaxed, undid that and relaxed again, and kept any form that was over 0.04 eV lower with no O–O or metal–metal bond. A wider search can still find lower ones. A sputtered or ALD film isn't made so, and its structure may differ.", "known_errors": "At 30 sites of ten such defects in three compositions, r²SCAN's search was repeated with up to twice the starts and other random shakes. Of their 55 forms, 51 kept their energy within 0.05 eV. The other four differed by 0.3 to 0.5 eV (20 to 35% of r²SCAN's mean gap), two each way, so a search can miss a lower form. In cells four times as large, relaxed again in r²SCAN at the lower cutoff and with no new search, 55 formation energies moved by 0.13 eV, and 39 levels by 0.12 (root mean squares; both about 9% of that gap). Those of charged added O, of two holes and of two trapped electrons moved by up to 0.5. At the same structures, 16 r²SCAN levels differed in VASP by 0.04 eV, and 47 formation energies by 0.08 (root mean squares; 3 and 6% of that gap). From each method's conduction edge, 27 two-electron levels of added O, and of N, F or Cl in an O's place, lay on average 0.60 eV higher in r²SCAN than in the RPA with G₀W₀'s edge, and 0.42 higher in HSE06 (20 and 14% of G₀W₀'s gap). DD-PBE0's and HISS's differed from the RPA's by 2 and 4% of it (root mean squares).", "lab_check": "No energy or level of this defect in an amorphous film was compared with a measurement, so those and their trends with composition are unchecked. In crystals, the enthalpies of making Zn₃N₂, GaN and InN from their metals' oxides and N₂, with O₂ given off, were compared with measured ones, at 298 K and with r²SCAN's harmonic modes. HSE06's were 8% too low (0.39 eV for each N; a root mean square), which misses our bar of 0.2 eV, DD-PBE0's 8%, r²SCAN's 6% and HISS's 3%. HSE06's changes between metals were off by 22% of the measured changes, within our bar of 50%. In crystalline ZnO, the (0/−1) level's depth under the conduction edge was compared with a measured optical threshold. HSE06's was 45% too shallow (0.95 eV), which misses our bar of 0.3 eV, r²SCAN's 72%, DD-PBE0's 30% and HISS's 27%, though a threshold can overstate a level's depth. There HSE06 puts most of the neutral form's hole on N, as is observed. The level's change between oxides is unchecked. HSE06's gap of amorphous InGaZnO₄ is 21% under measured ones, and DD-PBE0's and HISS's are 8 to 9% over.", "cell": {"atoms": "In24 Ga24 Zn24 O96", "side_Å": 12.75, "film's_density_g/cm³": 5.84}, "site": "cell 6, site 119 (In3Zn), an O that was chosen at random, apart from its cell's others", "that_O_in_the_perfect_film": {"its_metals_(and_how_many_O_each_has)": "Zn at 1.91 Å (4 O), In at 2.16 Å (6 O), In at 2.16 Å (6 O), In at 2.29 Å (6 O)", "Bader_charge_e": -1.3, "electron's_potential_energy_over_the_mean_at_O_eV": 0.02, "atoms_within_3.5_Å_of_it_xyz": "O 0.00 0.00 0.00; Zn 0.26 -0.30 1.87; In -0.28 -1.47 -1.56; In -1.63 1.39 -0.31; In 1.66 1.57 -0.17; O 0.00 2.47 -1.16; O 1.85 0.92 1.79; O -1.52 0.22 -2.33; O -1.65 -2.49 -0.05; O 2.18 0.63 -2.00; Zn 0.30 1.22 -2.79; O 0.84 -2.16 2.05; O 1.31 -2.67 -0.98; O -1.49 2.40 1.56; Ga 2.11 -2.42 0.66; O -3.31 0.16 -0.39; O 3.24 -1.02 0.58; O -0.82 0.02 3.40"}, "cell's_gap_eV": {"r²SCAN": 1.39, "HSE06": 2.47, "DD-PBE0": 3.43, "HISS": 3.43, "HSE06, relaxed": 2.52}, "calculated_static_permittivity_in_the_correction": 13.1, "charges": [{"charge": "+1", "starting_structures": "33, of which 2 shared their charge with a band, or had no bond to hold it", "it_is": "N bonded to an O", "bonds": ["O–N at 1.565 Å"], "its_anions": [{"atom": "O", "its_metals_(and_how_many_O_each_has)": "In at 2.08 Å (5 O), In at 2.16 Å (6 O)", "Bader_charge_e": -0.88}, {"atom": "N", "its_metals_(and_how_many_O_each_has)": "Zn at 1.89 Å (3 O), In at 2.13 Å (5 O), In at 2.22 Å (5 O)", "Bader_charge_e": -0.93}], "from_the_chosen_site_Å": 1.51, "film's_change": {"furthest_move": "O by 1.49 Å", "move_over_0.5_Å": "1 O", "bonds_broken": "2 Ga–O"}, "atoms_within_3.5_Å_xyz": "O -0.77 0.01 0.14; N 0.77 -0.01 -0.14; In -0.28 1.87 -0.65; Zn 1.61 -0.07 1.56; In 1.04 -1.27 -1.83; O -0.20 -2.62 -0.35; O -0.27 0.70 -2.57; In -2.06 -1.71 0.23; O -0.05 2.80 1.24; O 0.52 0.30 3.10; Zn 0.60 -2.79 1.41; O -1.21 -2.20 2.21; O 1.43 2.77 -1.47; Ga -1.78 -0.25 -2.94; O -2.14 -1.81 -2.06; O 2.34 -1.92 1.73", "its_own_atoms'_wavenumbers_cm⁻¹": [751, 676, 546, 447, 250, 227], "highest_filled_Kohn–Sham_level,_where_it's_over_the_valence_edge_and_lies_at_the_defect,_from_the_conduction_edge_eV": {"r²SCAN": -0.8, "HSE06": -1.77, "DD-PBE0": -2.7, "HISS": -2.66, "HSE06, relaxed": -1.68}, "formation_energy_eV": {"r²SCAN": 6.2, "HSE06": 6.3, "DD-PBE0": 6.73, "HISS": 6.86, "HSE06, relaxed": 6.29}, "of_which_the_images'_correction_in_r²SCAN_eV": 0.09, "to_add_for_a_free_energy_eV": {"against": "1 bar of N₂ and 0.2 bar of O₂", "100 °C": -0.08}}, {"charge": "0", "starting_structures": "7, of which 1 shared their charge with a band, or had no bond to hold it", "its_anions": [{"atom": "N", "its_metals_(and_how_many_O_each_has)": "Zn at 1.90 Å (3 O), In at 2.14 Å (5 O), In at 2.15 Å (4 O)", "Bader_charge_e": -1.17, "spin": 0.73}], "atoms_with_at_least_0.1_of_the_hole's_spin": [{"atom": "N", "its_metals_(and_how_many_O_each_has)": "Zn at 1.90 Å (3 O), In at 2.14 Å (5 O), In at 2.15 Å (4 O)", "Bader_charge_e": -1.17, "spin": 0.73, "is_the_defect's_own_atom": true}], "from_the_chosen_site_Å": 0.22, "film's_change": {"furthest_move": "O by 0.26 Å"}, "atoms_within_3.5_Å_xyz": "N 0.00 0.00 0.00; Zn 0.50 -0.19 1.82; In -0.05 -1.40 -1.61; In -1.48 1.54 -0.26; In 1.91 1.86 -0.20; O -1.47 -2.41 -0.08; O 0.17 2.57 -1.16; O 2.07 1.07 1.70; O -1.35 0.24 -2.60; O 1.06 -2.08 2.05; Zn 0.51 1.30 -2.77; O -3.11 0.27 -0.49; O 2.37 0.78 -1.95; O 1.53 -2.59 -1.00; O -1.39 2.56 1.58; Ga 2.30 -2.32 0.65; Zn -0.73 -2.88 1.68; O -0.49 0.18 3.39", "formation_energy_eV": {"r²SCAN": 4.95, "HSE06": 4.96, "DD-PBE0": 4.96, "HISS": 5.01, "HSE06, relaxed": 4.94}}, {"charge": "−1", "starting_structures": "21", "it_is": "a nitride ion", "its_anions": [{"atom": "N", "its_metals_(and_how_many_O_each_has)": "Zn at 1.88 Å (3 O), In at 2.10 Å (5 O), In at 2.11 Å (5 O), In at 2.20 Å (5 O)", "Bader_charge_e": -1.54}], "from_the_chosen_site_Å": 0.05, "film's_change": {"furthest_move": "O by 0.27 Å"}, "atoms_within_3.5_Å_xyz": "N 0.00 0.00 0.00; Zn 0.22 -0.34 1.84; In -0.26 -1.48 -1.47; In -1.60 1.37 -0.22; In 1.62 1.48 -0.14; O -0.01 2.49 -1.17; O 1.90 0.91 1.86; Zn 0.34 1.18 -2.72; O -1.57 0.13 -2.54; O 2.24 0.63 -1.99; O -1.68 -2.57 0.00; O 0.85 -2.22 2.12; O 1.32 -2.74 -0.93; Ga 2.09 -2.45 0.71; O -3.30 0.14 -0.42; O -1.58 2.44 1.63; O 3.26 -1.07 0.65", "its_own_atoms'_wavenumbers_cm⁻¹": [680, 585, 474], "highest_filled_Kohn–Sham_level,_where_it's_over_the_valence_edge_and_lies_at_the_defect,_from_the_conduction_edge_eV": {"r²SCAN": -0.89, "HSE06": -1.8, "DD-PBE0": -2.71, "HISS": -2.58, "HSE06, relaxed": -1.84}, "formation_energy_eV": {"r²SCAN": 4.23, "HSE06": 3.95, "DD-PBE0": 3.58, "HISS": 3.76, "HSE06, relaxed": 3.91}, "of_which_the_images'_correction_in_r²SCAN_eV": 0.12, "to_add_for_a_free_energy_eV": {"against": "1 bar of N₂ and 0.2 bar of O₂", "100 °C": -0.05}}], "between_the_charges'_forms_in_r²SCAN_Å": {"+1 and 0": 1.3, "+1 and −1": 1.5, "0 and −1": 0.2}, "levels_from_the_conduction_edge_eV": {"(+1/−1)": {"r²SCAN": -0.99, "HSE06": -1.17, "DD-PBE0": -1.58, "HISS": -1.55, "HSE06, relaxed": -1.19}, "(+1/0)": {"r²SCAN": -1.26, "HSE06": -1.34, "DD-PBE0": -1.77, "HISS": -1.85, "HSE06, relaxed": -1.36}, "(0/−1)": {"r²SCAN": -0.72, "HSE06": -1.01, "DD-PBE0": -1.38, "HISS": -1.26, "HSE06, relaxed": -1.02}}, "those_levels_over_the_valence_edge_eV": {"(+1/−1)": {"r²SCAN": 0.4, "HSE06": 1.3, "DD-PBE0": 1.85, "HISS": 1.88, "HSE06, relaxed": 1.33}, "(+1/0)": {"r²SCAN": 0.13, "HSE06": 1.14, "DD-PBE0": 1.66, "HISS": 1.58, "HSE06, relaxed": 1.17}, "(0/−1)": {"r²SCAN": 0.67, "HSE06": 1.47, "DD-PBE0": 2.04, "HISS": 2.17, "HSE06, relaxed": 1.5}}, "correlation_energy_U,_the_second_electron's_level_less_the_first's_eV": {"r²SCAN": 0.54, "HSE06": 0.33, "DD-PBE0": 0.38, "HISS": 0.59, "HSE06, relaxed": 0.33}, "stablest_of_these_charges_at_the_conduction_edge,_before_any_hop": {"r²SCAN": "−1", "HSE06": "−1", "DD-PBE0": "−1", "HISS": "−1", "HSE06, relaxed": "−1"}, "those_methods_agree_on_it": true, "formation_energy_of_this_site's_bare_vacancy,_before_any_settling_elsewhere,_by_charge_eV": {"+2": {"r²SCAN": 4.41, "HSE06": 4.59, "DD-PBE0": 5.45, "HISS": 5.71, "HSE06, relaxed": 4.62}, "0": {"r²SCAN": 3.89, "HSE06": 3.65, "DD-PBE0": 3.72, "HISS": 4.14, "HSE06, relaxed": 3.64}}, "energy_of_filling_it_from_½N₂,_with_electrons_at_the_conduction_edge_eV": {"from charge 0 to −1": {"r²SCAN": 0.34, "HSE06": 0.3, "DD-PBE0": -0.15, "HISS": -0.39, "HSE06, relaxed": 0.27}, "from charge +2 to −1": {"r²SCAN": -0.18, "HSE06": -0.64, "DD-PBE0": -1.87, "HISS": -1.95, "HSE06, relaxed": -0.71}}, "note_on_the_runs": "A run of rough relaxations has up to four, with the time of all and the steps of the longest.", "run_times": ["rough r²SCAN relaxations of a search, in our DFT code, 26 runs (168 atoms): 53 to 1,269 s each on 4 vCPUs (AMD EPYC, Intel Xeon).", "relaxations with a learned potential, and not DFT, 2 runs (168 atoms): 7 s each on one shared H100.", "r²SCAN relaxation and single point, in our DFT code, 3 runs (168 atoms): 239 to 490 s each on 8 vCPUs (AMD EPYC, Intel Xeon).", "single points in HSE06, DD-PBE0, HISS, with the search for lower states, in our DFT code, 3 runs (168 atoms): 43 to 122 s each on one H100.", "HSE06 relaxation and single point, in our DFT code, 3 runs (168 atoms): 28 to 46 s each on one H100.", "r²SCAN force constants by finite differences, in our DFT code, 3 runs (168 atoms): 231 to 590 s each on 8 vCPUs (AMD EPYC, Intel Xeon).", "the molecule N₂ in each method, with its modes, in our DFT code (2 atoms): 578 s on 8 vCPUs (Intel Xeon).", "the molecule O₂ in each method, in our DFT code (2 atoms): 231 s on 8 vCPUs (AMD EPYC).", "r²SCAN relaxation and single point, in our DFT code (168 atoms): 17 s on one H100.", "single points in HSE06, DD-PBE0, HISS, with the search for lower states, in our DFT code (168 atoms): 39 s on one H200.", "HSE06 relaxation and single point, in our DFT code (168 atoms): 20 s on one H200.", "single points in r²SCAN, HSE06, DD-PBE0, HISS, with the search for lower states, in our DFT code (168 atoms): 146 s on one H100.", "single points in HSE06, with the search for lower states, in our DFT code (168 atoms): 40 s on one H100."]}